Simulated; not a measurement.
{"material": "monolayer MoSSe (S side down) on Tl(10-10)", "family": "contacts to monolayer semiconductors", "design": {"channel": "S-down-MoSSe", "contact": "Tl", "face": "(10-10)"}, "system": "monolayer MoSSe (S side down) on Tl(10-10)", "channel": "MoSSe (S side down)", "contact": "Tl", "contact_structure": "hcp", "contact_face": "(10-10)", "method": "One unstrained sheet on a slab of the contact, relaxed in r²SCAN+rVV10 by our DFT code, with 0.1 eV of Gaussian smearing, from a structure that the learned potential PET-MAD had chosen and relaxed. The free sheet's HSE06 band edges, with spin–orbit shifts from r²SCAN in VASP, are placed by the electrostatic potential at the sheet's innermost atoms. The values are the cells' weighted mean.", "check_against_measurements": {"summary": "Against published spectra of 18 monolayers on clean conductors (such as those of Bruix et al.), hole barriers were 0.20 eV off (root mean square, and 0.64 at worst), and the change from one channel to another 0.13 eV off, while three monolayer transistors' electron barriers (Xing et al. and Liu et al.) were 0.16 to 0.63 eV under the calculated ones. The change from one contact to another is much less sure: in those spectra it was 0.23 eV off, no better than predicting no change (0.20), and in devices, mostly of thicker flakes that were calculated as one sheet, it was 0.34 eV off against 0.42, a gain that rests on one laboratory's series, with only 5 of 14 large calculated changes measured at half their size or more. One more measured contact gave no result, as its relaxation didn't settle. A later comparison, with one spectrum each of MoSSe, WSSe, PtTe₂, phosphorene, arsenene and PbI₂ (such as that of Sakano et al.), was worse: their hole barriers were 0.38 eV off (0.73 for phosphorene), and a change of channel 0.41 eV, against 0.73 for predicting none. Beyond those, only the dichalcogenides of Mo and W, PtSe₂, InSe and GaSe were compared. The other properties, the metallic compounds and most of the other contacts weren't.", "properties": {"electron barrier": {"bar": "missed, with an error of 0.23 eV in a change of contact in spectra, against 0.20 for predicting no change, though it met the bar in devices and, over all the spectra, for a change of channel", "least_change_taken_as_resolved": "0.45 eV"}, "hole barrier": {"bar": "missed, with an error of 0.23 eV in a change of contact in spectra, against 0.20 for predicting no change, though it met the bar in devices and, over all the spectra, for a change of channel", "least_change_taken_as_resolved": "0.45 eV"}}, "failed": {"a barrier's change between two contacts, against spectra": "an error in a change of 0.23 eV, against a bar of 0.40 and 0.20 for predicting no change, though it beat that against devices"}}, "limits": "This is an ideal, clean and static contact to an undoped sheet, unlike a metal that is evaporated straight onto one. The free sheet's edges are moved rigidly, which leaves out the contact's screening of the gap and the mixing of their states. Barriers read from transistors can be far lower. Only pure Fe, Co and Ni have spin, and no charge density wave is looked for, though a contact's free top layer can relax into one. The sheet can shift one thin slab's work function by up to about 0.3 eV.", "notes": ["its edges are moved with the potential at its middle, so once carriers enter a band that lies on one side, the barriers can be off by about 0.3 eV"], "definitions": "The electron barrier is the sheet's conduction edge less the Fermi level, and the hole barrier the Fermi level less its valence edge. The spacing is between the two facing planes of atoms. The work of separation parts the two without letting either relax.", "free_sheet": {"structure": "Janus 2H", "lattice_A": [3.237, 3.237], "ionisation_energy_eV": 6.376, "electron_affinity_eV": 4.429}, "values": {"electron_barrier_eV": 0.187, "hole_barrier_eV": 1.76, "work_function_of_slab_underside_eV": 3.649, "vacuum_level_change_on_adding_sheet_eV": 0.252, "rigid_work_of_separation_J_per_m2": 0.468, "spacing_between_outer_planes_A": 2.895}, "cells": [{"contact_thickness": "6 planes", "contact_strains": [0.0228, -0.0221], "area_A2": 172.38, "weight": 0.5, "values": {"electron_barrier_eV": 0.202, "hole_barrier_eV": 1.746, "work_function_of_slab_underside_eV": 3.667, "vacuum_level_change_on_adding_sheet_eV": 0.251, "rigid_work_of_separation_J_per_m2": 0.488, "spacing_between_outer_planes_A": 2.896}, "largest_force_eV_per_A": 0.023, "structure_from_learned_potential": {"cell_A": [[-3.237, 11.212, 0.0], [-14.565, -2.803, 0.0], [0.0, 0.0, 26.765]], "symbols": ["Mo", "S", "Se", "Mo", "S", "Se", "Mo", "S", "Se", "Mo", "S", "Se", "Mo", "S", "Se", "Mo", "S", "Se", "Mo", "S", "Se", "Mo", "S", "Se", "Mo", "S", "Se", "Mo", "S", "Se", "Mo", "S", "Se", "Mo", "S", "Se", "Mo", "S", "Se", "Mo", "S", "Se", "Mo", "S", "Se", "Mo", "S", "Se", "Mo", "S", "Se", "Mo", "S", "Se", "Mo", "S", "Se", "Tl", "Tl", "Tl", "Tl", "Tl", "Tl", "Tl", "Tl", "Tl", "Tl", "Tl", "Tl", "Tl", "Tl", "Tl", "Tl", "Tl", "Tl", "Tl", "Tl", "Tl", "Tl", "Tl", "Tl", "Tl", "Tl", "Tl", "Tl", "Tl", "Tl", "Tl", "Tl", "Tl", "Tl", "Tl", "Tl", "Tl", "Tl", "Tl", "Tl", "Tl", "Tl", "Tl", "Tl", "Tl", "Tl", "Tl", "Tl", "Tl", "Tl", "Tl", "Tl", "Tl", "Tl"], "positions_A": [[-25.559, 4.788, 18.078], [-25.56, 6.649, 16.537], [-25.55, 6.654, 19.762], [-27.17, 7.58, 18.08], [-27.179, 9.453, 16.566], [-27.173, 9.456, 19.758], [-28.801, 10.393, 18.077], [-28.792, 12.256, 16.542], [-28.789, 12.257, 19.765], [-22.314, 4.781, 18.065], [-22.325, 6.65, 16.536], [-22.318, 6.651, 19.746], [-23.944, 7.583, 18.065], [-23.942, 9.452, 16.535], [-23.933, 9.452, 19.749], [-25.552, 10.393, 18.071], [-25.56, 12.258, 16.533], [-25.551, 12.26, 19.754], [-27.177, 13.183, 18.073], [-27.182, 15.057, 16.557], [-27.17, 15.058, 19.753], [-19.085, 4.779, 18.056], [-19.08, 6.653, 16.534], [-19.087, 6.647, 19.742], [-20.703, 7.59, 18.06], [-20.7, 9.457, 16.523], [-20.702, 9.453, 19.747], [-22.318, 10.382, 18.061], [-22.323, 12.256, 16.54], [-22.321, 12.256, 19.742], [-23.943, 13.195, 18.061], [-23.938, 15.059, 16.523], [-23.934, 15.06, 19.746], [-15.852, 4.788, 18.068], [-15.84, 6.654, 16.533], [-15.852, 6.649, 19.759], [-17.46, 7.582, 18.067], [-17.457, 9.461, 16.553], [-17.472, 9.454, 19.751], [-19.089, 10.39, 18.062], [-19.077, 12.257, 16.53], [-19.088, 12.254, 19.75], [-20.698, 13.193, 18.063], [-20.698, 15.064, 16.53], [-20.706, 15.06, 19.746], [-12.602, 4.782, 18.081], [-12.609, 6.654, 16.559], [-12.611, 6.652, 19.765], [-14.234, 7.582, 18.079], [-14.222, 9.454, 16.561], [-14.229, 9.452, 19.764], [-15.843, 10.396, 18.078], [-15.842, 12.261, 16.54], [-15.85, 12.26, 19.763], [-17.464, 13.184, 18.07], [-17.458, 15.062, 16.564], [-17.471, 15.058, 19.754], [-6.134, 9.357, 13.67], [-3.077, 4.708, 13.709], [-0.03, 0.03, 13.617], [-9.024, 7.495, 13.575], [-5.959, 2.821, 13.679], [-11.881, 5.632, 13.629], [-8.852, 0.96, 13.545], [-14.753, 3.769, 13.551], [-11.725, -0.901, 13.622], [-3.167, 7.958, 12.994], [-14.703, 0.494, 13.019], [-14.87, 7.032, 13.085], [-6.043, 6.097, 13.076], [-2.998, 1.417, 13.093], [-8.908, 4.221, 13.035], [-5.866, -0.442, 13.016], [-11.809, 2.36, 13.069], [-11.983, 8.905, 13.068], [-4.675, 10.278, 10.569], [-16.183, 2.803, 10.569], [-13.126, -1.869, 10.569], [-7.552, 8.409, 10.569], [-4.495, 3.737, 10.569], [-10.429, 6.54, 10.569], [-7.372, 1.869, 10.569], [-13.306, 4.672, 10.569], [-10.249, 0.0, 10.569], [-16.273, 6.073, 10.018], [-13.216, 1.402, 10.018], [-13.396, 7.942, 10.018], [-4.585, 7.008, 10.018], [-1.528, 2.336, 10.018], [-7.462, 5.139, 10.018], [-4.405, 0.467, 10.018], [-10.339, 3.27, 10.018], [-10.519, 9.811, 10.018], [-14.565, -2.803, 7.623], [-14.745, 3.737, 7.623], [-11.688, -0.934, 7.623], [-6.114, 9.343, 7.623], [-3.057, 4.672, 7.623], [-8.991, 7.475, 7.623], [-5.934, 2.803, 7.623], [-11.868, 5.606, 7.623], [-8.811, 0.934, 7.623], [-14.835, 7.008, 7.0], [-11.778, 2.336, 7.0], [-11.958, 8.876, 7.0], [-3.147, 7.942, 7.0], [-14.655, 0.467, 7.0], [-6.024, 6.073, 7.0], [-2.967, 1.402, 7.0], [-8.901, 4.204, 7.0], [-5.844, -0.467, 7.0]]}, "structure_after_dft": {"cell_A": [[-3.237, 11.212, 0.0], [-14.565, -2.803, 0.0], [0.0, 0.0, 26.765]], "symbols": ["Mo", "S", "Se", "Mo", "S", "Se", "Mo", "S", "Se", "Mo", "S", "Se", "Mo", "S", "Se", "Mo", "S", "Se", "Mo", "S", "Se", "Mo", "S", "Se", "Mo", "S", "Se", "Mo", "S", "Se", "Mo", "S", "Se", "Mo", "S", "Se", "Mo", "S", "Se", "Mo", "S", "Se", "Mo", "S", "Se", "Mo", "S", "Se", "Mo", "S", "Se", "Mo", "S", "Se", "Mo", "S", "Se", "Tl", "Tl", "Tl", "Tl", "Tl", "Tl", "Tl", "Tl", "Tl", "Tl", "Tl", "Tl", "Tl", "Tl", "Tl", "Tl", "Tl", "Tl", "Tl", "Tl", "Tl", "Tl", "Tl", "Tl", "Tl", "Tl", "Tl", "Tl", "Tl", "Tl", "Tl", "Tl", "Tl", "Tl", "Tl", "Tl", "Tl", "Tl", "Tl", "Tl", "Tl", "Tl", "Tl", "Tl", "Tl", "Tl", "Tl", "Tl", "Tl", "Tl", "Tl", "Tl", "Tl", "Tl"], "positions_A": [[-25.555, 4.79, 18.059], [-25.558, 6.651, 16.515], [-25.544, 6.657, 19.753], [-27.168, 7.584, 18.063], [-27.178, 9.454, 16.551], [-27.168, 9.459, 19.753], [-28.795, 10.395, 18.062], [-28.795, 12.261, 16.524], [-28.785, 12.262, 19.759], [-22.314, 4.785, 18.045], [-22.319, 6.65, 16.515], [-22.315, 6.654, 19.737], [-23.937, 7.587, 18.045], [-23.94, 9.459, 16.514], [-23.931, 9.456, 19.739], [-25.55, 10.394, 18.051], [-25.555, 12.255, 16.512], [-25.547, 12.261, 19.744], [-27.172, 13.188, 18.054], [-27.18, 15.058, 16.538], [-27.166, 15.063, 19.745], [-19.079, 4.784, 18.041], [-19.074, 6.657, 16.52], [-19.086, 6.652, 19.738], [-20.7, 7.59, 18.042], [-20.694, 9.457, 16.51], [-20.699, 9.456, 19.74], [-22.315, 10.388, 18.042], [-22.316, 12.26, 16.523], [-22.319, 12.258, 19.736], [-23.938, 13.196, 18.041], [-23.937, 15.066, 16.507], [-23.932, 15.064, 19.737], [-15.847, 4.79, 18.056], [-15.84, 6.657, 16.522], [-15.847, 6.655, 19.758], [-17.459, 7.587, 18.055], [-17.454, 9.463, 16.54], [-17.468, 9.456, 19.75], [-19.083, 10.395, 18.048], [-19.076, 12.265, 16.519], [-19.085, 12.26, 19.748], [-20.696, 13.196, 18.05], [-20.691, 15.064, 16.516], [-20.703, 15.062, 19.744], [-12.601, 4.787, 18.068], [-12.609, 6.655, 16.541], [-12.604, 6.655, 19.761], [-14.227, 7.587, 18.067], [-14.224, 9.455, 16.547], [-14.226, 9.46, 19.761], [-15.842, 10.397, 18.066], [-15.84, 12.259, 16.523], [-15.843, 12.263, 19.76], [-17.459, 13.19, 18.059], [-17.455, 15.066, 16.555], [-17.467, 15.063, 19.755], [-6.126, 9.343, 13.674], [-3.065, 4.688, 13.678], [-0.016, -0.007, 13.613], [-9.01, 7.523, 13.588], [-5.959, 2.821, 13.696], [-11.842, 5.594, 13.666], [-8.802, 0.93, 13.556], [-14.766, 3.759, 13.554], [-11.722, -0.887, 13.64], [-3.156, 7.95, 12.972], [-14.679, 0.473, 12.999], [-14.832, 7.031, 13.023], [-6.039, 6.084, 13.01], [-2.985, 1.412, 13.003], [-8.894, 4.218, 12.997], [-5.849, -0.441, 12.966], [-11.785, 2.354, 13.004], [-11.985, 8.872, 13.027], [-4.675, 10.278, 10.687], [-16.183, 2.803, 10.687], [-13.126, -1.869, 10.687], [-7.552, 8.409, 10.687], [-4.495, 3.737, 10.687], [-10.429, 6.54, 10.687], [-7.372, 1.869, 10.687], [-13.306, 4.672, 10.687], [-10.249, 0.0, 10.687], [-16.273, 6.073, 9.951], [-13.216, 1.402, 9.951], [-13.396, 7.942, 9.951], [-4.585, 7.008, 9.951], [-1.528, 2.336, 9.951], [-7.462, 5.139, 9.951], [-4.405, 0.467, 9.951], [-10.339, 3.27, 9.951], [-10.519, 9.811, 9.951], [-14.565, -2.803, 7.712], [-14.745, 3.737, 7.712], [-11.688, -0.934, 7.712], [-6.114, 9.343, 7.712], [-3.057, 4.672, 7.712], [-8.991, 7.475, 7.712], [-5.934, 2.803, 7.712], [-11.868, 5.606, 7.712], [-8.811, 0.934, 7.712], [-14.835, 7.008, 7.009], [-11.778, 2.336, 7.009], [-11.958, 8.876, 7.009], [-3.147, 7.942, 7.009], [-14.655, 0.467, 7.009], [-6.024, 6.073, 7.009], [-2.967, 1.402, 7.009], [-8.901, 4.204, 7.009], [-5.844, -0.467, 7.009]]}}, {"contact_thickness": "8 planes", "contact_strains": [0.0228, -0.0221], "area_A2": 172.38, "weight": 0.5, "values": {"electron_barrier_eV": 0.172, "hole_barrier_eV": 1.775, "work_function_of_slab_underside_eV": 3.631, "vacuum_level_change_on_adding_sheet_eV": 0.252, "rigid_work_of_separation_J_per_m2": 0.447, "spacing_between_outer_planes_A": 2.894}, "largest_force_eV_per_A": 0.027, "structure_from_learned_potential": {"cell_A": [[-3.237, 11.212, 0.0], [-14.565, -2.803, 0.0], [0.0, 0.0, 29.871]], "symbols": ["Mo", "S", "Se", "Mo", "S", "Se", "Mo", "S", "Se", "Mo", "S", "Se", "Mo", "S", "Se", "Mo", "S", "Se", "Mo", "S", "Se", "Mo", "S", "Se", "Mo", "S", "Se", "Mo", "S", "Se", "Mo", "S", "Se", "Mo", "S", "Se", "Mo", "S", "Se", "Mo", "S", "Se", "Mo", "S", "Se", "Mo", "S", "Se", "Mo", "S", "Se", "Mo", "S", "Se", "Mo", "S", "Se", "Tl", "Tl", "Tl", "Tl", "Tl", "Tl", "Tl", "Tl", "Tl", "Tl", "Tl", "Tl", "Tl", "Tl", "Tl", "Tl", "Tl", "Tl", "Tl", "Tl", "Tl", "Tl", "Tl", "Tl", "Tl", "Tl", "Tl", "Tl", "Tl", "Tl", "Tl", "Tl", "Tl", "Tl", "Tl", "Tl", "Tl", "Tl", "Tl", "Tl", "Tl", "Tl", "Tl", "Tl", "Tl", "Tl", "Tl", "Tl", "Tl", "Tl", "Tl", "Tl", "Tl", "Tl", "Tl", "Tl", "Tl", "Tl", "Tl", "Tl", "Tl", "Tl", "Tl", "Tl", "Tl", "Tl", "Tl", "Tl", "Tl", "Tl", "Tl", "Tl"], "positions_A": [[-30.52, 8.469, 21.172], [-30.506, 10.335, 19.636], [-30.521, 10.329, 22.865], [-32.128, 11.26, 21.17], [-32.126, 13.138, 19.658], [-32.141, 13.132, 22.855], [-33.758, 14.069, 21.165], [-33.744, 15.935, 19.632], [-33.756, 15.932, 22.854], [-27.271, 8.46, 21.187], [-27.278, 10.333, 19.668], [-27.28, 10.331, 22.871], [-28.903, 11.262, 21.186], [-28.891, 13.133, 19.664], [-28.898, 13.132, 22.871], [-30.511, 14.075, 21.184], [-30.51, 15.941, 19.644], [-30.519, 15.939, 22.868], [-32.134, 16.863, 21.175], [-32.127, 18.741, 19.669], [-32.14, 18.736, 22.86], [-24.045, 8.453, 21.178], [-24.05, 10.328, 19.661], [-24.036, 10.328, 22.858], [-25.662, 11.271, 21.184], [-25.667, 13.13, 19.64], [-25.653, 13.136, 22.868], [-27.274, 14.062, 21.185], [-27.282, 15.935, 19.673], [-27.276, 15.939, 22.863], [-28.904, 16.876, 21.183], [-28.897, 18.737, 19.645], [-28.893, 18.739, 22.872], [-20.811, 8.465, 21.165], [-20.805, 10.327, 19.624], [-20.8, 10.33, 22.851], [-22.418, 11.261, 21.168], [-22.43, 13.13, 19.64], [-22.422, 13.133, 22.847], [-24.048, 14.065, 21.168], [-24.045, 15.933, 19.636], [-24.036, 15.934, 22.853], [-25.655, 16.875, 21.175], [-25.666, 18.74, 19.638], [-25.654, 18.742, 22.858], [-17.564, 8.462, 21.166], [-17.564, 10.335, 19.634], [-17.574, 10.33, 22.849], [-19.189, 11.26, 21.159], [-19.182, 13.134, 19.636], [-19.191, 13.128, 22.844], [-20.806, 14.072, 21.161], [-20.804, 15.94, 19.623], [-20.806, 15.935, 22.85], [-22.422, 16.863, 21.163], [-22.427, 18.738, 19.645], [-22.424, 18.737, 22.844], [-6.147, 9.385, 16.808], [-3.076, 4.706, 16.793], [-0.033, 0.055, 16.83], [-9.034, 7.507, 16.664], [-5.967, 2.84, 16.704], [-11.906, 5.639, 16.766], [-8.832, 0.969, 16.748], [-14.778, 3.774, 16.731], [-11.702, -0.905, 16.678], [-3.179, 7.97, 16.241], [-14.682, 0.492, 16.106], [-14.896, 7.038, 16.176], [-6.043, 6.124, 16.164], [-2.995, 1.454, 16.257], [-8.922, 4.241, 16.214], [-5.854, -0.436, 16.167], [-11.823, 2.357, 16.241], [-11.989, 8.902, 16.218], [-4.675, 10.278, 13.726], [-16.183, 2.803, 13.726], [-13.126, -1.869, 13.726], [-7.552, 8.409, 13.726], [-4.495, 3.737, 13.726], [-10.429, 6.54, 13.726], [-7.372, 1.869, 13.726], [-13.306, 4.672, 13.726], [-10.249, 0.0, 13.726], [-16.273, 6.073, 13.063], [-13.216, 1.402, 13.063], [-13.396, 7.942, 13.063], [-4.585, 7.008, 13.063], [-1.528, 2.336, 13.063], [-7.462, 5.139, 13.063], [-4.405, 0.467, 13.063], [-10.339, 3.27, 13.063], [-10.519, 9.811, 13.063], [-14.565, -2.803, 10.793], [-14.745, 3.737, 10.793], [-11.688, -0.934, 10.793], [-6.114, 9.343, 10.793], [-3.057, 4.672, 10.793], [-8.991, 7.475, 10.793], [-5.934, 2.803, 10.793], [-11.868, 5.606, 10.793], [-8.811, 0.934, 10.793], [-14.835, 7.008, 10.05], [-11.778, 2.336, 10.05], [-11.958, 8.876, 10.05], [-3.147, 7.942, 10.05], [-14.655, 0.467, 10.05], [-6.024, 6.073, 10.05], [-2.967, 1.402, 10.05], [-8.901, 4.204, 10.05], [-5.844, -0.467, 10.05], [-13.126, -1.869, 7.803], [-13.306, 4.672, 7.803], [-10.249, 0.0, 7.803], [-4.675, 10.278, 7.803], [-16.183, 2.803, 7.803], [-7.552, 8.409, 7.803], [-4.495, 3.737, 7.803], [-10.429, 6.54, 7.803], [-7.372, 1.869, 7.803], [-13.396, 7.942, 7.0], [-10.339, 3.27, 7.0], [-10.519, 9.811, 7.0], [-16.273, 6.073, 7.0], [-13.216, 1.402, 7.0], [-4.585, 7.008, 7.0], [-1.528, 2.336, 7.0], [-7.462, 5.139, 7.0], [-4.405, 0.467, 7.0]]}, "structure_after_dft": {"cell_A": [[-3.237, 11.212, 0.0], [-14.565, -2.803, 0.0], [0.0, 0.0, 29.871]], "symbols": ["Mo", "S", "Se", "Mo", "S", "Se", "Mo", "S", "Se", "Mo", "S", "Se", "Mo", "S", "Se", "Mo", "S", "Se", "Mo", "S", "Se", "Mo", "S", "Se", "Mo", "S", "Se", "Mo", "S", "Se", "Mo", "S", "Se", "Mo", "S", "Se", "Mo", "S", "Se", "Mo", "S", "Se", "Mo", "S", "Se", "Mo", "S", "Se", "Mo", "S", "Se", "Mo", "S", "Se", "Mo", "S", "Se", "Tl", "Tl", "Tl", "Tl", "Tl", "Tl", "Tl", "Tl", "Tl", "Tl", "Tl", "Tl", "Tl", "Tl", "Tl", "Tl", "Tl", "Tl", "Tl", "Tl", "Tl", "Tl", "Tl", "Tl", "Tl", "Tl", "Tl", "Tl", "Tl", "Tl", "Tl", "Tl", "Tl", "Tl", "Tl", "Tl", "Tl", "Tl", "Tl", "Tl", "Tl", "Tl", "Tl", "Tl", "Tl", "Tl", "Tl", "Tl", "Tl", "Tl", "Tl", "Tl", "Tl", "Tl", "Tl", "Tl", "Tl", "Tl", "Tl", "Tl", "Tl", "Tl", "Tl", "Tl", "Tl", "Tl", "Tl", "Tl", "Tl", "Tl", "Tl", "Tl"], "positions_A": [[-30.516, 8.47, 21.193], [-30.505, 10.334, 19.659], [-30.525, 10.329, 22.897], [-32.125, 11.265, 21.188], [-32.115, 13.147, 19.68], [-32.145, 13.134, 22.885], [-33.756, 14.072, 21.177], [-33.74, 15.943, 19.65], [-33.761, 15.934, 22.88], [-27.266, 8.466, 21.219], [-27.282, 10.335, 19.695], [-27.275, 10.337, 22.911], [-28.902, 11.263, 21.215], [-28.89, 13.13, 19.695], [-28.896, 13.134, 22.911], [-30.506, 14.077, 21.212], [-30.509, 15.938, 19.672], [-30.519, 15.94, 22.909], [-32.13, 16.865, 21.202], [-32.114, 18.744, 19.701], [-32.141, 18.74, 22.898], [-24.043, 8.453, 21.199], [-24.055, 10.32, 19.68], [-24.028, 10.331, 22.887], [-25.66, 11.27, 21.206], [-25.671, 13.127, 19.659], [-25.645, 13.137, 22.899], [-27.272, 14.061, 21.214], [-27.291, 15.932, 19.705], [-27.269, 15.942, 22.9], [-28.904, 16.875, 21.214], [-28.903, 18.736, 19.673], [-28.887, 18.742, 22.911], [-20.809, 8.464, 21.168], [-20.81, 10.33, 19.63], [-20.798, 10.329, 22.863], [-22.417, 11.262, 21.176], [-22.432, 13.131, 19.649], [-22.416, 13.135, 22.865], [-24.048, 14.065, 21.181], [-24.053, 15.933, 19.646], [-24.03, 15.935, 22.873], [-25.653, 16.874, 21.192], [-25.671, 18.734, 19.65], [-25.647, 18.743, 22.882], [-17.56, 8.466, 21.176], [-17.555, 10.336, 19.646], [-17.578, 10.331, 22.871], [-19.188, 11.262, 21.164], [-19.174, 13.139, 19.646], [-19.192, 13.13, 22.863], [-20.803, 14.072, 21.166], [-20.8, 15.938, 19.632], [-20.808, 15.935, 22.864], [-22.422, 16.865, 21.166], [-22.421, 18.74, 19.649], [-22.423, 18.738, 22.859], [-6.132, 9.351, 16.811], [-3.066, 4.671, 16.793], [-0.017, 0.024, 16.801], [-8.989, 7.482, 16.707], [-5.964, 2.868, 16.75], [-11.905, 5.669, 16.794], [-8.788, 0.921, 16.794], [-14.764, 3.732, 16.758], [-11.722, -0.898, 16.718], [-3.155, 7.95, 16.02], [-14.664, 0.474, 15.987], [-14.858, 7.026, 16.005], [-6.032, 6.099, 15.98], [-2.998, 1.412, 16.007], [-8.931, 4.208, 16.006], [-5.838, -0.454, 16.017], [-11.778, 2.37, 16.02], [-11.971, 8.904, 15.98], [-4.675, 10.278, 13.825], [-16.183, 2.803, 13.825], [-13.126, -1.869, 13.825], [-7.552, 8.409, 13.825], [-4.495, 3.737, 13.825], [-10.429, 6.54, 13.825], [-7.372, 1.869, 13.825], [-13.306, 4.672, 13.825], [-10.249, 0.0, 13.825], [-16.273, 6.073, 12.96], [-13.216, 1.402, 12.96], [-13.396, 7.942, 12.96], [-4.585, 7.008, 12.96], [-1.528, 2.336, 12.96], [-7.462, 5.139, 12.96], [-4.405, 0.467, 12.96], [-10.339, 3.27, 12.96], [-10.519, 9.811, 12.96], [-14.565, -2.803, 10.87], [-14.745, 3.737, 10.87], [-11.688, -0.934, 10.87], [-6.114, 9.343, 10.87], [-3.057, 4.672, 10.87], [-8.991, 7.475, 10.87], [-5.934, 2.803, 10.87], [-11.868, 5.606, 10.87], [-8.811, 0.934, 10.87], [-14.835, 7.008, 9.964], [-11.778, 2.336, 9.964], [-11.958, 8.876, 9.964], [-3.147, 7.942, 9.964], [-14.655, 0.467, 9.964], [-6.024, 6.073, 9.964], [-2.967, 1.402, 9.964], [-8.901, 4.204, 9.964], [-5.844, -0.467, 9.964], [-13.126, -1.869, 7.868], [-13.306, 4.672, 7.868], [-10.249, 0.0, 7.868], [-4.675, 10.278, 7.868], [-16.183, 2.803, 7.868], [-7.552, 8.409, 7.868], [-4.495, 3.737, 7.868], [-10.429, 6.54, 7.868], [-7.372, 1.869, 7.868], [-13.396, 7.942, 6.997], [-10.339, 3.27, 6.997], [-10.519, 9.811, 6.997], [-16.273, 6.073, 6.997], [-13.216, 1.402, 6.997], [-4.585, 7.008, 6.997], [-1.528, 2.336, 6.997], [-7.462, 5.139, 6.997], [-4.405, 0.467, 6.997]]}}], "notes_on_the_results": {"notes": ["the sheet is polar, so its ionisation energy and affinity are those of the side that faces the contact; on the free sheet's far side the vacuum level differs from that side's by −0.74 eV, in r²SCAN", "in the slab's own method the sheet's conduction edge lies at +0.03 eV from the Fermi level, so with 0.1 eV of smearing electrons enter that band and hold the Fermi level there; the electron barrier uses HSE06's edge with its spin–orbit shift, which lies at +0.16 eV from that one"]}, "run_times": ["starting structure from the learned potential PET-MAD, 2 runs (111 to 129 atoms): 59 to 63 s each on 16 vCPUs (AMD EPYC).", "r²SCAN+rVV10 relaxation in our DFT code, 2 runs (111 to 129 atoms): 530 to 588 s each on 60 vCPUs (AMD EPYC, Intel Xeon).", "r²SCAN+rVV10 single point in our DFT code, 2 runs (111 to 129 atoms): 172 to 222 s each on 60 vCPUs (AMD EPYC).", "r²SCAN+rVV10 single points on the whole and its two parts in our DFT code, 2 runs (111 to 129 atoms): 211 to 293 s each on 60 vCPUs (AMD EPYC, Intel Xeon)."]}